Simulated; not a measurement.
{"reaction": "BiMe2(iBu) → BiMe2 + iBu", "what": "Loss of iBu from isobutyldimethylbismuth as a radical, in the gas", "ligands": {"Me": "methyl", "iBu": "isobutyl"}, "about": "Each species is calculated as one uncharged molecule in vacuum, in its lowest form found, whatever its form in a real solid, liquid or vapour. Molecules are chosen to fill series, and some have never been made.", "series": ["Loss of iBu from MMe2(iBu) as a radical, in the gas", "Loss of X from BiMe2X as a radical, in the gas", "Loss of iBu from Bi(iBu)Z2 as a radical, in the gas"], "method": {"program": "The DFT code, in Gaussian basis sets, with all electrons and scalar relativity (X2C).", "structures": "Shapes, conformers and spins were searched with the learned potential OrbMol-v2. The lowest few of each spin were then relaxed in PBE0-D3(BJ), which also gave the harmonic vibrations. That used x2c-TZVPPall on C and H, and the energies' basis on other atoms.", "energies": "Single points on those structures, each with a search for lower electronic states, in x2c-TZVPPall (quadruple zeta from K on) with added diffuse functions, and with no counterpoise correction. Open shells are unrestricted, and so is a singlet where that lowers it. Each species has the spin that is lowest in ωB97M-V, which is the main method. ωB97M(2) is a double hybrid.", "CCSD(T)": "On restricted Hartree–Fock orbitals, in x2c-TZVPPall, plus MP2's change on going to x2c-QZVPPall with added diffuse functions. Hf to Hg instead have cc-pwCVTZ-PP and cc-pwCVQZ-PP, with core potentials. The valence is correlated, with any shells just under it, and the rest is frozen. It isn't extrapolated to a complete basis.", "thermal_terms": "An ideal gas at 1 bar, of rigid rotors with PBE0-D3(BJ)'s unscaled harmonic vibrations. The entropy of modes under about 100 cm⁻¹ is damped by Grimme's formula. Only one conformer counts, so entropies and free energies of floppy molecules are rough. All the methods share these terms, and the spin–orbit shift.", "charges_and_bond_orders": "Intrinsic charges and spin populations come from the DFT code's own form of intrinsic atomic orbitals, and bond orders are Wiberg–Mayer indices in similar orbitals.", "spin_orbit_coupling": "Its shift is that of self-consistent two-component PBE0, in a triple-zeta basis with spin–orbit core potentials on heavy atoms. A light degenerate radical has its first-order lowering instead, and a free F, Cl or Br atom has its hydride's shift plus that lowering (an atom's from the DFT code's built-in PBE atom)."}, "check_against_measurements": "This reaction counts as unchecked, as the check had too few cases like it. On 36 measured main-group bond enthalpies (nearly all to H, halogens or alkyls, and none of them to Ga or In), ωB97M-V is off by a mean of 10 kJ/mol (3.1%), and passes the marks that were set beforehand.", "check_of_the_search": "Of 139 random reactions that were searched again, with 2.5 times the effort and other random starts, 0 of 263 species and 2 of 32 saddles came out over 4 kJ/mol lower. The largest fall in a barrier was 41 kJ/mol (13%). The reaction enthalpies moved by a mean of 0.1 kJ/mol (0.04%). That leaves out 1 whose repeat hadn't ended.", "products_less_reactants": {"enthalpy_at_298_K_kJ_per_mol": {"ωB97M-V": 203.5, "PBE0-D3(BJ)": 199.4, "r²SCAN-D4": 183.6, "ωB97M(2)": 211.9, "CCSD(T)": 210.0}, "agreement": "The 5 values agree on its sign. They span 28 kJ/mol, or 14% of ωB97M-V's.", "its_parts_kJ_per_mol": {"ωB97M-V electronic energy": 223.7, "spin–orbit shift": -8.1, "PBE0-D3(BJ) zero-point energy": -14.2, "heating to 298 K": 2.2}, "PBE0-D3(BJ)_entropy_at_298_K_J_per_mol_K": 188, "ωB97M-V_Gibbs_energy_at_1_bar_kJ_per_mol": {"298 K": 147, "500 K": 107, "700 K": 68}, "D3(BJ)_dispersion's_part_of_PBE0's_value_kJ_per_mol": 17.8}, "the_broken_bond_in_PBE0-D3(BJ)": {"ligand": "iBu", "distances_Å": {"Bi–C": 2.273}, "bond_order": 0.92, "relaxed_force_constant_N_per_m": 169, "ligand's_intrinsic_charge_e": -0.21, "ligand's_Bader_charge_e": -0.29, "electronic_energy_to_part_the_unrelaxed_fragments_kJ_per_mol": 248, "their_relaxation_afterwards_kJ_per_mol": {"the rest": 0, "the ligand": -29}}, "ceilings_on_the_rate": {"method": "A rough ceiling, as no path was searched: the equilibrium constant, times the rate at which the two products would rejoin if every collision of hard spheres 5 Å across did so, and at most kT/h. A barrier to rejoining, a change of spin or the need to line up makes the real rate lower, perhaps by powers of ten. It's the forward rate alone, in the high-pressure limit, so a small molecule at a reactor's pressure can be far slower, and a surface far faster. The rates aren't checked against measurements, and an error of 10 kJ/mol changes one 8-fold at 300 °C. The methods share their entropies, whose error can be tenfold too, and isn't in the spread.", "200 °C": {"log10_of_the_rate_per_s": {"ωB97M-V": -2.7, "PBE0-D3(BJ)": -2.3, "r²SCAN-D4": -0.5, "ωB97M(2)": -3.6, "CCSD(T)": -3.4}, "spread_across_methods_in_powers_of_ten": 3.1, "in_ωB97M-V": {"set_by": "the products' parting", "ΔH_kJ_per_mol": 203, "log10_of_the_prefactor_of_exp(−ΔH/RT)_per_s": 19.7}}, "300 °C": {"log10_of_the_rate_per_s": {"ωB97M-V": 1.2, "PBE0-D3(BJ)": 1.6, "r²SCAN-D4": 3.1, "ωB97M(2)": 0.5, "CCSD(T)": 0.6}, "spread_across_methods_in_powers_of_ten": 2.6, "in_ωB97M-V": {"set_by": "the products' parting", "ΔH_kJ_per_mol": 202, "log10_of_the_prefactor_of_exp(−ΔH/RT)_per_s": 19.6}}, "400 °C": {"log10_of_the_rate_per_s": {"ωB97M-V": 4.0, "PBE0-D3(BJ)": 4.3, "r²SCAN-D4": 5.5, "ωB97M(2)": 3.3, "CCSD(T)": 3.5}, "spread_across_methods_in_powers_of_ten": 2.2, "in_ωB97M-V": {"set_by": "the products' parting", "ΔH_kJ_per_mol": 201, "log10_of_the_prefactor_of_exp(−ΔH/RT)_per_s": 19.6}}}, "species": [{"species": "BiMe2(iBu)", "name": "isobutyldimethylbismuth", "formula": "C6H15Bi", "spin": "singlet", "starts_relaxed": {"by the learned potential": 32, "by DFT, until clearly higher": 3}, "in_PBE0-D3(BJ)": {"bonds_to_the_centre": [{"ligand": "Me", "count": 2, "distances_Å": {"Bi–C": 2.25}, "bond_order": 0.95, "relaxed_force_constant_N_per_m": 183, "ligand's_intrinsic_charge_e": -0.24}, {"ligand": "iBu", "count": 1, "distances_Å": {"Bi–C": 2.273}, "bond_order": 0.92, "relaxed_force_constant_N_per_m": 169, "ligand's_intrinsic_charge_e": -0.21}], "angles_degrees": {"C–Bi–C": [91, 93, 94]}, "centre's_charge_e": {"intrinsic": 0.69, "Bader": 0.93}, "dipole_moment_D": 0.39, "highest_filled_level_eV": -6.38, "orbital_gap_eV": 6.18, "zero_point_energy_kJ_per_mol": 506.6, "entropy_at_298_K_J_per_mol_K": 458, "strongest_harmonic_infrared_bands_[cm⁻¹,km/mol]": [[480, 41], [3032, 39], [3058, 59], [3103, 78], [3118, 77]], "atoms_Å": "Bi 0.000 0.000 0.000; C -0.831 -2.089 0.100; H -0.523 -2.553 1.036; H -0.451 -2.674 -0.736; H -1.918 -2.040 0.053; C -1.367 0.733 1.633; H -1.335 1.821 1.673; H -1.039 0.325 2.588; H -2.383 0.402 1.420; C -1.267 3.037 -1.366; C -1.210 1.874 -2.347; C 0.100 1.880 -3.121; C -1.455 0.540 -1.660; H -1.184 3.995 -1.883; H -2.200 3.036 -0.799; H -0.441 2.982 -0.649; H -2.020 2.021 -3.075; H 0.135 1.065 -3.847; H 0.235 2.820 -3.661; H 0.953 1.762 -2.446; H -2.441 0.508 -1.191; H -1.397 -0.285 -2.374"}}, {"species": "BiMe2", "name": "dimethylbismuth", "formula": "C2H6Bi", "spin": "doublet", "⟨S²⟩_in_ωB97M-V": 0.753, "starts_relaxed": {"by the learned potential": 16, "by DFT, until clearly higher": 1}, "in_PBE0-D3(BJ)": {"bonds_to_the_centre": [{"ligand": "Me", "count": 2, "distances_Å": {"Bi–C": 2.253}, "bond_order": 0.97, "relaxed_force_constant_N_per_m": 180, "ligand's_intrinsic_charge_e": -0.23}], "angles_degrees": {"C–Bi–C": [92]}, "centre's_charge_e": {"intrinsic": 0.46, "Bader": 0.62}, "centre's_intrinsic_spin_population": 1.03, "dipole_moment_D": 0.12, "highest_filled_level_eV": -5.34, "orbital_gap_eV": 3.03, "zero_point_energy_kJ_per_mol": 186.1, "entropy_at_298_K_J_per_mol_K": 333, "strongest_harmonic_infrared_bands_[cm⁻¹,km/mol]": [[478, 44], [803, 18], [1453, 11], [3060, 27], [3169, 14]], "atoms_Å": "Bi 0.000 0.000 0.000; C 0.480 -0.952 -1.985; H -0.381 -0.852 -2.646; H 0.712 -2.006 -1.841; H 1.336 -0.442 -2.425; C -0.292 2.024 -0.948; H -1.078 1.960 -1.699; H 0.639 2.332 -1.423; H -0.571 2.747 -0.183"}}, {"species": "iBu", "name": "isobutyl radical", "formula": "C4H9", "smiles": "[CH2]C(C)C", "spin": "doublet", "⟨S²⟩_in_ωB97M-V": 0.753}], "run_times": ["search over shapes, conformers and spins, with the learned potential OrbMol-v2, 3 runs (9 to 22 atoms): 22 to 163 s each on 4 vCPUs (AMD EPYC).", "PBE0-D3(BJ) relaxations and vibrations, in the DFT code (22 atoms): 389 s on 8 vCPUs (AMD EPYC).", "single points in four functionals, with PBE0's charges and bond orders, in the DFT code (22 atoms): 183 s on 8 vCPUs (AMD EPYC).", "PBE0-D3(BJ) relaxations and vibrations, in the DFT code, 2 runs (9 to 13 atoms): 43 to 160 s each on 4 vCPUs (AMD EPYC).", "single points in four functionals, with PBE0's charges and bond orders, in the DFT code, 2 runs (9 to 13 atoms): 35 to 63 s each on 4 vCPUs (AMD EPYC).", "PBE0 single points without and with spin–orbit coupling, in the DFT code (22 atoms): 15 s on 8 vCPUs (AMD EPYC).", "CCSD(T) in a triple-zeta basis, and MP2 in a quadruple-zeta one, in the DFT code (22 atoms): 238 s on 32 vCPUs (AMD EPYC).", "PBE0 single points without and with spin–orbit coupling, in the DFT code, 2 runs (9 to 13 atoms): 11 to 27 s each on 4 vCPUs (AMD EPYC).", "CCSD(T) in a triple-zeta basis, and MP2 in a quadruple-zeta one, in the DFT code (9 atoms): 61 s on 16 vCPUs (AMD EPYC).", "CCSD(T) in a triple-zeta basis, and MP2 in a quadruple-zeta one, in the DFT code (13 atoms): 80 s on 8 vCPUs (AMD EPYC).", "PBE0-D3(BJ) single points of the two unrelaxed fragments, in the DFT code (9 atoms): 7 s on 8 vCPUs (Intel Xeon)."]}